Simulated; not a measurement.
{"formula": "SrCaSn2O6", "space_group": "Pmn2_1", "property": "dielectric response", "method": {"name": "r²SCAN perturbation theory, at 0 K", "program": "dft", "known_error": "In our tests against measurements, in r²SCAN, electronic permittivities of main-group and closed-shell compounds were typically 4% too high (65 crystals), and static ones under 20 were 4% off (85, mostly measured at room temperature)."}, "notes": ["The indices and the reflectance, at normal incidence, hold well below the gap and above the vibrations, and the polarisability is by Clausius and Mossotti's relation. A single permittivity is a mean over directions, and the single index and the reflectance follow from the mean electronic permittivity. The principal indices are listed lowest first, and the birefringence is their spread.", "Tensors have x along a and y in the plane of a and b, and a Born tensor is that of the atom at its site's listed position, with a row for each direction of the field. An element's sites are numbered in the structure's order.", "The listed frequencies are harmonic, at Γ and transverse, with each degenerate set given once. Stability away from Γ wasn't calculated.", "The static permittivity is for a cell that keeps its shape, so it leaves out any part from a piezoelectric strain.", "The values leave out spin–orbit coupling.", "The remaining notes are on the crystal's structure and ground state.", "The gap in r²SCAN is typically 20 to 30% too narrow, by our tests."], "structure": {"cell": {"a": 7.989, "b": 5.718, "c": 5.622}, "sites": [["Sr", "2a", 0, 0.218, 0], ["Ca", "2a", 0, 0.698, 0.4785], ["Sn", "4b", 0.2493, 0.7526, 0.9925], ["O", "2a", 0, 0.2821, 0.5675], ["O", "2a", 0, 0.7719, 0.8938], ["O", "4b", 0.2009, 0.9524, 0.2926], ["O", "4b", 0.2068, 0.4676, 0.2087]], "relaxed_in": "r²SCAN", "starting_structure": "a calculated one from the Open Quantum Materials Database"}, "values": {"static_permittivity": 15.8, "electronic_permittivity": 3.97, "ionic_permittivity": 11.9, "refractive_index": 1.99, "principal_refractive_indices": [1.987, 1.994, 1.995], "birefringence": 0.008, "reflectance_below_the_gap": 0.11, "electronic_polarisability_Å3_per_formula_unit": 15.2, "static_permittivity_tensor": [[18.2, 0, 0], [0, 14.8, 0], [0, 0, 14.5]], "electronic_permittivity_tensor": [[3.95, 0, 0], [0, 3.98, 0], [0, 0, 3.98]], "born_charges_e": [{"site": "Sr", "mean": 2.47, "tensor": [[2.42, 0, 0], [0, 2.45, 0.15], [0, 0.11, 2.55]]}, {"site": "Ca", "mean": 2.44, "tensor": [[2.39, 0, 0], [0, 2.46, -0.15], [0, -0.1, 2.46]]}, {"site": "Sn", "mean": 4.26, "tensor": [[4.25, -0.12, 0.29], [-0.03, 4.29, 0.2], [-0.4, -0.22, 4.24]]}, {"site": "O1", "mean": -2.25, "tensor": [[-3.03, 0, 0], [0, -1.76, 0.11], [0, 0.06, -1.96]]}, {"site": "O2", "mean": -2.23, "tensor": [[-2.98, 0, 0], [0, -1.76, -0.12], [0, -0.07, -1.94]]}, {"site": "O3", "mean": -2.23, "tensor": [[-1.81, -0.06, -0.02], [-0.08, -2.48, -0.59], [-0.05, -0.56, -2.38]]}, {"site": "O4", "mean": -2.25, "tensor": [[-1.84, -0.08, -0.01], [-0.07, -2.5, 0.6], [0, 0.6, -2.42]]}], "infrared_active_frequencies_cm-1": [111, 119, 121, 129, 153, 158, 160, 162, 168, 173, 187, 211, 218, 226, 242, 244, 249, 255, 263, 266, 271, 288, 291, 294, 314, 342, 348, 349, 364, 388, 399, 406, 416, 424, 451, 470, 499, 503, 610, 615, 627, 638, 718, 737], "permittivity_that_each_adds": [0.12, 0.94, 0.33, 0.24, 1.43, 0.23, 0.07, 0.0, 0.29, 0.7, 0.25, 0.13, 0.14, 0.13, 1.05, 0.89, 0.08, 0.37, 0.03, 0.04, 0.01, 1.01, 0.01, 0.67, 0.01, 0.0, 0.35, 0.79, 0.73, 0.0, 0.01, 0.01, 0.0, 0.01, 0.0, 0.04, 0.0, 0.0, 0.0, 0.3, 0.26, 0.22, 0.0, 0.0], "other_optical_frequencies_cm-1": [98, 141, 156, 165, 201, 227, 262, 327, 344, 495, 614, 628, 690], "highest_polar_longitudinal_frequency_cm-1": 741}, "ground_state": {"method": "r²SCAN", "program": "dft", "energy_above_hull_meV_per_atom": 10, "magnetic_order": "none"}, "notes_on_the_results": {"notes": ["Of the 11.9 that the ions add to the mean permittivity, 1.43 comes from the vibration at 153 cm⁻¹ (kinetic energy 43% Sr, 27% Sn, 15% O and 15% Ca), 1.05 from that at 242 cm⁻¹ (59% Sn and 38% O) and 1.01 from that at 288 cm⁻¹ (51% O, 31% Sn and 12% Ca). The lowest vibration that adds 0.1 or more is at 111 cm⁻¹ (83% Sr and 10% Sn), and adds 0.12. The polar vibrations' mean frequency, weighted by what each adds and taken over inverse squares, is 195 cm⁻¹.", "The lowest optical vibration's kinetic energy is 35% Sn, 27% Sr, 26% O and 12% Ca, and the highest one's 100% O."]}, "run_times": {"this_property": ["r²SCAN DFPT Γ-point phonons, permittivity and Born charges with their ground state (20 atoms, 72 k-points, further k-points of its own for the field's response): 88 s on 16 vCPUs (Intel Xeon)."]}}